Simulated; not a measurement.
{"case": "Si in place of Ge at the interface of NiGe(212) on Ge(001)", "method": "The results below are calculated by density functional theory, and not measured. Each follows the name of its functional. The learned potential PET-MAD relaxed 279 starting structures. From its lowest, r²SCAN in our DFT code (PAW, 500 eV, Gaussian smearing of 0.1 eV) relaxed 18 to 0.02 eV/Å on a shifted 3×3 k-mesh, and gave the listed sites' values on 6×5. The slab has a dipole correction. Its two ends are held, at the distance that PET-MAD's relaxation or else the clean cell gave, unless r²SCAN's stress across it was over 0.3 GPa and so reset that. HSE06, also in our DFT code, ran on the whole cell at r²SCAN's structures. Its value is its difference from r²SCAN on 2×2, added to r²SCAN's. Taking that on 2×2 with another shift instead moves the energies and shifts that are given by up to 0.02 eV. For 5 of HSE06's sites our DFT code warned that a state with a gap or unpaired electrons might lie lower, which wasn't pursued. Band edges are the bulk crystal's in the same functional, placed in the cell by the potential at its atoms. For the lower density, only each region's lowest site, and any undistorted rival of a distorted one, were relaxed again by r²SCAN in a wider cell, with spin where they had it and values on 2×4. The meshes leave a change of under about 0.03 eV between the densities unresolved. A site has spin only where a moment is given. Nothing has spin–orbit coupling.", "check_against_measurements": "This method failed its check against measurements: r²SCAN missed 14 segregation and partition energies at silicides and germanides by 0.46 eV (root mean square), against 0.28 eV for guessing zero, though nearly all of those rest on one study each and about half weren't at equilibrium. Its shifts at the lowest site missed 22 measured changes in the effective barrier, mostly at unknown densities of dopant, by 0.26 eV, against 0.29 eV for guessing no change, and had the right sign for only 11 of the 15 that were 0.1 eV or more. No measurement tested the segregation energy from the semiconductor's interior, which site is lowest, the barriers themselves, or any value in HSE06 or at the lower density.", "numerical_checks": "In 24 cases at contacts, r²SCAN single points in VASP came within 0.08 eV of our DFT code's for one segregation energy each and any shift, and a finer k-mesh moved those by up to 0.04 eV. A longer search found no lower site for that energy but for a form of Se in Si that only a dense sheet can take. A slab thinner by a fifth moved four dopants' energies at one contact by up to 0.07 eV from the semiconductor's interior and 0.13 eV from the metal's.", "limits": "This is one ordered interface at 0 K, with one dopant atom in each cell. It has no steps, dislocations, vacancies, clusters or second phases, which can dominate a real sample, and nothing tests whether so much of the dopant would dissolve.", "interface": "Calculated figures here are r²SCAN's, unless another method is named. NiGe (MnP type, space group Pnma, with a = 5.31, b = 3.45 and c = 5.80 Å before straining) is laid with its (212) face on Ge(001), and its [−1 0 1] direction along the semiconductor's [1 −1 0]. The semiconductor has r²SCAN's own lattice, and the contact is strained to fit it, by +2.1% along that direction and +1.1% across it, with a shear strain of 2.2%. That leaves it under a mean tension of 3.5 GPa, which a relaxed film lacks. That stress lowers a dopant's energy inside the contact by about 0.11 eV for each 5 Å³ that it adds, and does the opposite for one that shrinks the crystal. This orientation was picked because it fits a small cell, and needn't be the one in which a real film grows. The Ge ends in a plane of 3 Ge (a whole one has 4), with 1 bond between those atoms. The next plane has 1 Ni, and the one over it 4 Ni and 4 Ge. At the interface, 1 Ni lies off the contact's own sites, and is counted with it. The bonds from the semiconductor to the contact, up to 1.2 times the sum of the covalent radii, are 10 Ge–Ni of 2.33 to 2.55 Å and 3 Ge–Ge of 2.63 to 2.83 Å. The slab has 30 Å of the semiconductor under 17 Å of the contact. The contact's far face is held on the strained crystal's sites, and is bare. Hydrogen closes every bond of the semiconductor's far face. The learned potential PET-MAD searched over where each crystal ends and how the two lie, with single atoms of Ni and Ge added or removed, and r²SCAN relaxed 10 of its lowest structures. The lowest of those was taken. Short anneals with that potential then found no lower arrangement of the same atoms. The search may have missed a lower structure, and kept only abrupt ones, so any mixing or further reaction of the two crystals is left out. The structure wasn't compared with a measured one.", "definitions": "The segregation energy is that of the cell with Si on the lowest site found at the interface, less that with it on the lowest found in one side's interior, both in place of Ge. It is negative where the dopant prefers the interface, which reaches from about 3.6 Å under the boundary to 3.9 Å over it. The boundary is the height at which Ge, below, meets NiGe. The energies in sites count from that lowest site at the interface. Every cell is neutral and has one dopant, so in an interior too the dopants form a sheet. Its carriers can pass to the other side, 1 to 2 nm away, so that reference isn't a bulk crystal's at a set Fermi level. The shift is the doped cell's barrier for electrons less the clean cell's, from the electrostatic potential at the deep atoms of each side, so that it includes any band bending in the first 1 to 2 nm. The barrier for holes changes by as much the other way. A barrier lies between the Fermi level and a band edge of bulk Ge, and is negative where the Fermi level is in that band. Si was also tried in place of Ni or as an interstitial, with DFT only where the potential put that near the lowest. Sites that replace different atoms are compared at the chemical potentials that the crystals Ge and NiGe set.", "warnings": ["HSE06 had a coarse k-mesh here, on which other contacts' shifts were up to about 0.1 eV off.", "In r²SCAN the fit leaves NiGe under a mean tension of 3.5 GPa, which can move a misfitting dopant's energy there by tenths of an eV from a relaxed film's.", "Some of these results are doubtful; see the notes after them."], "dopant_density_in_1e14_per_cm2": 1.55, "segregation_energy_eV": {"from the interior of Ge": {"r2SCAN": -0.41, "HSE06": -0.34}, "from the interior of NiGe": {"r2SCAN": -0.07, "HSE06": -0.05}}, "electron_barrier_shift_eV": {"r2SCAN": 0.02, "HSE06": 0.02}, "lowest_site_at_the_interface": {"relaxed_in": "r2SCAN", "place": "the second atomic layer of NiGe", "sort": "in place of Ge", "height_over_the_boundary_A": 1.4, "neighbours": "6 Ni at 2.25 to 2.41 Å", "replaces_atom": 103}, "partition_energy_eV": {"inside NiGe less inside Ge": {"r2SCAN": -0.34, "HSE06": -0.29}}, "barriers_eV": {"r2SCAN": {"clean": {"for electrons": 0.35, "for holes": 0.01}, "doped": {"for electrons": 0.37, "for holes": -0.01}}, "HSE06": {"clean": {"for electrons": 0.61, "for holes": 0.13}, "doped": {"for electrons": 0.63, "for holes": 0.11}}}, "at_a_lower_density_in_r2SCAN": {"dopant_density_in_1e14_per_cm2": 0.78, "segregation_energy_eV": {"from the interior of Ge": -0.39, "from the interior of NiGe": -0.06}, "electron_barrier_shift_eV": 0.01, "neighbours_at_the_interface": "6 Ni at 2.25 to 2.41 Å"}, "sites": [{"relaxed_in": "r2SCAN", "place": "the interior of Ge", "sort": "in place of Ge", "height_over_the_boundary_A": -15.7, "neighbours": "4 Ge at 2.41 to 2.42 Å", "replaces_atom": 40, "counts_as_the_interface": false, "energy_eV": {"r2SCAN": 0.41, "HSE06": 0.34}}, {"relaxed_in": "r2SCAN", "place": "the seventh atomic layer of Ge", "sort": "in place of Ge", "height_over_the_boundary_A": -8.6, "neighbours": "4 Ge at 2.41 Å", "replaces_atom": 75, "counts_as_the_interface": false, "energy_eV": {"r2SCAN": 0.4}}, {"relaxed_in": "r2SCAN", "place": "the third atomic layer of Ge", "sort": "in place of Ge", "height_over_the_boundary_A": -3.0, "neighbours": "4 Ge at 2.38 to 2.44 Å", "replaces_atom": 94, "counts_as_the_interface": true, "energy_eV": {"r2SCAN": 0.4, "HSE06": 0.33}, "electron_barrier_shift_eV": {"r2SCAN": 0.01, "HSE06": 0.01}}, {"relaxed_in": "r2SCAN", "place": "the first atomic layer of Ge", "sort": "in place of Ge", "height_over_the_boundary_A": -0.2, "neighbours": "2 Ni at 2.30 to 2.31 Å and 3 Ge at 2.42 to 2.59 Å", "replaces_atom": 95, "counts_as_the_interface": true, "energy_eV": {"r2SCAN": 0.27}, "electron_barrier_shift_eV": {"r2SCAN": 0.02}}, {"relaxed_in": "r2SCAN", "place": "the second atomic layer of NiGe", "sort": "in place of Ge", "height_over_the_boundary_A": 1.4, "neighbours": "6 Ni at 2.25 to 2.41 Å", "replaces_atom": 103, "counts_as_the_interface": true, "energy_eV": {"r2SCAN": 0.0, "HSE06": 0.0}, "electron_barrier_shift_eV": {"r2SCAN": 0.02, "HSE06": 0.02}}, {"relaxed_in": "r2SCAN", "place": "the second atomic layer of NiGe", "sort": "in place of Ge", "height_over_the_boundary_A": 1.9, "neighbours": "6 Ni at 2.30 to 2.37 Å and 1 Ge at 2.57 Å", "replaces_atom": 100, "counts_as_the_interface": true, "energy_eV": {"r2SCAN": 0.0, "HSE06": 0.0}, "electron_barrier_shift_eV": {"r2SCAN": 0.0, "HSE06": 0.0}}, {"relaxed_in": "r2SCAN", "place": "the third atomic layer of NiGe", "sort": "in place of Ge", "height_over_the_boundary_A": 3.0, "neighbours": "6 Ni at 2.26 to 2.53 Å", "replaces_atom": 111, "counts_as_the_interface": true, "energy_eV": {"r2SCAN": 0.05}, "electron_barrier_shift_eV": {"r2SCAN": 0.01}}, {"relaxed_in": "r2SCAN", "place": "the third atomic layer of NiGe", "sort": "in place of Ge", "height_over_the_boundary_A": 3.6, "neighbours": "6 Ni at 2.31 to 2.43 Å and 1 Ge at 2.69 Å", "replaces_atom": 108, "counts_as_the_interface": true, "energy_eV": {"r2SCAN": 0.05}, "electron_barrier_shift_eV": {"r2SCAN": 0.0}}, {"relaxed_in": "r2SCAN", "place": "the interior of NiGe", "sort": "in place of Ge", "height_over_the_boundary_A": 8.1, "neighbours": "6 Ni at 2.26 to 2.50 Å", "replaces_atom": 136, "counts_as_the_interface": false, "energy_eV": {"r2SCAN": 0.07, "HSE06": 0.05}}, {"relaxed_in": "r2SCAN", "place": "the interior of NiGe", "sort": "in place of Ge", "height_over_the_boundary_A": 8.6, "neighbours": "6 Ni at 2.29 to 2.45 Å", "replaces_atom": 133, "counts_as_the_interface": false, "energy_eV": {"r2SCAN": 0.07}}], "change_in_an_electrons_potential_energy": {"about": "In r²SCAN, with the dopant on that lowest site: the median over the other atoms in slices of 4 Å, against the deep atoms of Ge.", "height_over_the_boundary_A": [-29, -26, -22, -19, -14, -10, -6, -2, 2, 6, 10, 14, 17], "eV": [0.0, 0.0, 0.0, 0.0, 0.0, 0.0, 0.0, 0.0, -0.06, -0.01, -0.02, -0.02, -0.02]}, "structures": {"about": "Cartesian positions in Å, both relaxed in r²SCAN. The doped one has the lowest site at the interface, and began from PET-MAD's relaxed structure. Atoms count from 1.", "cell": [[-8.0261, 0.0, 0.0], [-4.013, -8.0261, 0.0], [0.0, 0.0, 61.3178]], "boundary_z": 37.63, "held_atoms": [1, 2, 8, 9, 15, 16, 22, 23, 29, 30, 31, 32, 33, 34, 35, 36, 161, 164, 165, 169, 170, 171, 172, 173, 174, 175, 176], "clean": ["Ge -8.327 -8.018 7.884", "Ge -7.975 -6.011 9.213", "Ge -1.960 -1.998 10.627", "Ge -6.022 -8.018 12.041", "Ge -8.028 -4.005 13.458", "Ge -8.022 -1.999 14.876", "Ge -6.016 -6.011 16.294", "Ge -4.314 -8.018 7.884", "Ge -3.962 -6.011 9.213", "Ge -5.973 -1.998 10.627", "Ge -10.035 -8.018 12.041", "Ge -4.015 -4.005 13.458", "Ge -4.009 -1.999 14.876", "Ge -10.029 -6.011 16.294", "Ge -4.315 -4.005 7.884", "Ge -3.962 -1.998 9.213", "Ge -9.986 -6.011 10.627", "Ge -2.009 -4.005 12.041", "Ge -8.028 -8.018 13.458", "Ge -8.022 -6.012 14.875", "Ge -2.003 -1.999 16.295", "Ge -8.328 -4.005 7.884", "Ge -7.975 -1.998 9.213", "Ge -5.973 -6.011 10.627", "Ge -6.022 -4.005 12.041", "Ge -4.015 -8.018 13.458", "Ge -4.009 -6.012 14.875", "Ge -6.016 -1.999 16.295", "H -9.834 -8.018 7.622", "H -7.677 -8.018 6.501", "H -11.690 -8.018 6.501", "H -5.821 -8.017 7.622", "H -5.822 -4.005 7.623", "H -3.665 -4.005 6.501", "H -9.835 -4.005 7.624", "H -7.679 -4.005 6.500", "Ge -6.015 -4.005 17.713", "Ge -4.008 -8.018 19.131", "Ge -4.008 -6.013 20.551", "Ge -6.014 -1.999 21.969", "Ge -10.027 -8.019 23.389", "Ge -4.007 -4.003 24.806", "Ge -4.011 -2.003 26.234", "Ge -10.023 -6.007 27.647", "Ge -1.994 -4.003 29.072", "Ge -8.004 -8.020 30.460", "Ge -2.002 -4.006 17.713", "Ge -8.022 -8.018 19.131", "Ge -8.021 -6.012 20.551", "Ge -2.001 -1.997 21.968", "Ge -6.014 -8.020 23.393", "Ge -8.021 -4.004 24.802", "Ge -8.017 -2.002 26.226", "Ge -6.014 -6.004 27.632", "Ge -6.019 -4.021 29.079", "Ge -4.020 -8.000 30.472", "Ge -6.015 -8.018 17.712", "Ge -8.022 -4.006 19.133", "Ge -8.021 -1.998 20.549", "Ge -6.015 -6.014 21.972", "Ge -6.013 -4.005 23.386", "Ge -4.005 -8.019 24.811", "Ge -4.002 -6.007 26.223", "Ge -6.019 -2.006 27.660", "Ge -10.029 -8.014 29.065", "Ge -4.002 -4.009 30.489", "Ge -10.028 -8.018 17.712", "Ge -4.009 -4.006 19.133", "Ge -4.008 -1.998 20.549", "Ge -10.028 -6.012 21.971", "Ge -2.002 -4.002 23.385", "Ge -8.023 -8.022 24.812", "Ge -8.023 -6.008 26.220", "Ge -1.996 -2.002 27.644", "Ge -6.009 -8.009 29.038", "Ge -8.023 -4.017 30.513", "Ge -8.034 -6.051 31.919", "Ge -1.992 -2.015 33.305", "Ge -2.011 0.002 34.707", "Ge -7.992 -3.668 36.175", "Ge -8.164 -0.377 36.301", "Ge -4.005 -6.008 31.919", "Ge -6.003 -1.899 33.290", "Ge -6.072 -0.025 34.925", "Ge -4.024 -4.022 35.978", "Ge -3.429 -2.050 37.419", "Ge -3.994 -1.988 31.882", "Ge -10.035 -6.097 33.370", "Ge -9.957 -4.063 34.710", "Ge -7.950 -7.972 36.207", "Ge -7.044 -6.281 37.838", "Ge -8.019 -1.973 31.887", "Ge -6.021 -5.994 33.326", "Ge -6.053 -3.903 34.651", "Ge -4.537 -5.991 37.373", "Ni -3.204 -5.627 39.341", "Ni -7.289 -4.038 38.423", "Ni -4.328 -7.911 38.760", "Ni -4.584 -1.475 39.584", "Ge -2.176 -1.241 39.582", "Ge -4.894 -3.820 39.074", "Ge -9.565 -4.264 38.578", "Ge -6.861 -1.760 38.917", "Ni -7.002 -0.674 40.966", "Ni -7.122 -7.166 40.094", "Ni -8.598 -2.871 40.408", "Ni -4.529 -4.414 41.367", "Ge -10.191 -4.484 41.231", "Ge -4.729 -6.772 40.774", "Ge -9.454 -7.114 40.092", "Ge -6.961 -4.830 40.625", "Ni -6.887 -3.663 42.636", "Ni -2.888 -2.164 41.725", "Ni -8.452 -5.973 42.143", "Ni -4.403 -7.430 43.036", "Ge -10.069 -7.528 42.881", "Ge -8.555 -1.749 42.454", "Ge -5.249 -2.107 41.848", "Ge -6.780 -7.850 42.342", "Ni -2.790 -5.189 43.443", "Ge -5.151 -5.120 43.577", "Ni -8.927 -2.122 37.745", "Ni -6.776 -6.695 44.350", "Ni -4.292 -0.951 43.841", "Ni -8.276 -2.455 44.701", "Ge -5.925 -2.504 44.584", "Ge -8.430 -4.795 44.142", "Ge -2.634 -2.848 44.004", "Ni -2.655 -1.679 46.018", "Ni -6.696 -0.182 45.124", "Ni -4.187 -3.954 45.522", "Ni -8.161 -5.463 46.401", "Ge -5.807 -5.525 46.289", "Ge -8.330 -7.805 45.856", "Ge -1.021 -0.128 45.258", "Ge -10.541 -5.875 45.690", "Ni -2.521 -4.713 47.698", "Ni -6.574 -3.202 46.813", "Ni -4.065 -6.998 47.196", "Ni -4.039 -0.470 48.115", "Ge -1.688 -0.535 47.999", "Ge -4.190 -2.807 47.545", "Ge -8.928 -3.136 46.936", "Ge -6.416 -0.868 47.391", "Ni -10.414 -7.730 49.405", "Ni -6.454 -6.233 48.504", "Ni -7.957 -1.975 48.898", "Ni -3.908 -3.528 49.793", "Ge -9.568 -3.552 49.637", "Ge -4.073 -5.838 49.193", "Ge -8.797 -6.158 48.640", "Ge -6.293 -3.890 49.076", "Ni -6.317 -2.745 51.091", "Ni -2.323 -1.271 50.255", "Ni -7.833 -4.985 50.593", "Ni -3.788 -6.484 51.423", "Ge -9.451 -6.551 51.407", "Ge -7.968 -0.801 50.918", "Ge -4.679 -1.190 50.347", "Ge -6.164 -6.933 50.762", "Ni -6.199 -5.740 52.740", "Ni -2.194 -4.256 51.807", "Ni -7.706 -8.019 52.254", "Ni -7.701 -1.494 53.126", "Ge -5.348 -1.563 53.013", "Ge -7.874 -3.815 52.664", "Ge -4.553 -4.171 52.068", "Ge -1.996 -1.959 52.549", "Ni -2.071 -0.742 54.432", "Ni -10.135 -7.265 53.550", "Ni -3.611 -3.020 53.935", "Ni -7.586 -4.522 54.818", "Ge -5.234 -4.591 54.704", "Ge -7.746 -6.860 54.256", "Ge -4.461 -7.197 53.663", "Ge -9.975 -4.928 54.111"], "doped": ["Ge -8.327 -8.018 7.871", "Ge -7.975 -6.011 9.200", "Ge -1.958 -1.995 10.615", "Ge -6.015 -8.014 12.031", "Ge -8.020 -3.998 13.450", "Ge -8.010 -1.991 14.870", "Ge -6.002 -6.001 16.290", "Ge -4.314 -8.018 7.871", "Ge -3.962 -6.011 9.200", "Ge -5.971 -1.995 10.615", "Ge -10.028 -8.014 12.031", "Ge -4.007 -3.998 13.450", "Ge -3.997 -1.991 14.869", "Ge -10.015 -6.001 16.290", "Ge -4.315 -4.005 7.871", "Ge -3.962 -1.998 9.200", "Ge -9.984 -6.008 10.615", "Ge -2.002 -4.000 12.031", "Ge -8.020 -8.011 13.450", "Ge -8.010 -6.004 14.869", "Ge -1.989 -1.988 16.291", "Ge -8.328 -4.005 7.871", "Ge -7.975 -1.998 9.200", "Ge -5.971 -6.008 10.615", "Ge -6.015 -4.000 12.031", "Ge -4.007 -8.011 13.450", "Ge -3.997 -6.004 14.869", "Ge -6.002 -1.988 16.290", "H -9.834 -8.018 7.608", "H -7.677 -8.018 6.487", "H -11.690 -8.018 6.488", "H -5.821 -8.017 7.609", "H -5.822 -4.005 7.610", "H -3.665 -4.005 6.487", "H -9.835 -4.005 7.610", "H -7.679 -4.004 6.487", "Ge -5.997 -3.994 17.710", "Ge -3.989 -8.004 19.130", "Ge -3.984 -5.998 20.552", "Ge -5.989 -1.981 21.972", "Ge -9.997 -8.001 23.393", "Ge -3.976 -3.980 24.813", "Ge -3.975 -1.980 26.244", "Ge -9.988 -5.986 27.656", "Ge -1.953 -3.982 29.081", "Ge -7.964 -7.989 30.474", "Ge -1.984 -3.994 17.710", "Ge -8.002 -8.003 19.131", "Ge -7.997 -5.997 20.552", "Ge -1.976 -1.979 21.971", "Ge -5.984 -8.002 23.396", "Ge -7.990 -3.983 24.810", "Ge -7.983 -1.980 26.235", "Ge -5.977 -5.979 27.641", "Ge -5.978 -3.993 29.090", "Ge -3.982 -7.971 30.493", "Ge -5.997 -8.006 17.710", "Ge -8.002 -3.991 19.132", "Ge -7.997 -1.983 20.550", "Ge -5.989 -5.996 21.975", "Ge -5.984 -3.986 23.392", "Ge -3.974 -7.998 24.816", "Ge -3.968 -5.985 26.230", "Ge -5.983 -1.980 27.670", "Ge -9.991 -7.989 29.080", "Ge -3.959 -3.983 30.498", "Ge -10.010 -8.006 17.709", "Ge -3.989 -3.992 19.132", "Ge -3.984 -1.983 20.550", "Ge -10.002 -5.994 21.974", "Ge -1.972 -3.983 23.390", "Ge -7.991 -8.001 24.818", "Ge -7.988 -5.987 26.228", "Ge -1.960 -1.977 27.656", "Ge -5.969 -7.981 29.052", "Ge -7.982 -3.991 30.524", "Ge -7.985 -6.021 31.938", "Ge -1.952 -1.985 33.333", "Ge -1.948 0.031 34.747", "Ge -7.945 -3.587 36.205", "Ge -8.063 -0.374 36.310", "Ge -3.962 -5.973 31.939", "Ge -5.954 -1.882 33.283", "Ge -6.016 -0.003 34.894", "Ge -3.992 -4.018 36.027", "Ge -3.438 -2.000 37.449", "Ge -3.942 -1.961 31.890", "Ge -9.987 -6.049 33.384", "Ge -9.920 -4.024 34.753", "Ge -7.922 -7.935 36.204", "Ge -7.068 -6.247 37.850", "Ge -7.983 -1.950 31.902", "Ge -5.974 -5.962 33.356", "Ge -6.008 -3.864 34.675", "Ge -4.579 -6.019 37.392", "Ni -3.267 -5.529 39.335", "Ni -7.322 -4.000 38.449", "Ni -3.788 -7.882 38.703", "Ni -4.648 -1.448 39.599", "Ge -2.173 -1.167 39.580", "Ge -4.947 -3.762 39.061", "Ge -9.599 -4.187 38.589", "Si -6.868 -1.870 39.057", "Ni -7.030 -0.729 40.984", "Ni -7.211 -7.168 40.100", "Ni -8.609 -2.840 40.415", "Ni -4.583 -4.434 41.358", "Ge -10.231 -4.464 41.230", "Ge -4.774 -6.816 40.683", "Ge -9.568 -7.129 39.992", "Ge -6.999 -4.850 40.631", "Ni -6.916 -3.662 42.630", "Ni -2.908 -2.153 41.723", "Ni -8.518 -5.981 42.119", "Ni -4.449 -7.418 42.998", "Ge -10.112 -7.538 42.870", "Ge -8.598 -1.746 42.474", "Ge -5.260 -2.124 41.858", "Ge -6.833 -7.844 42.342", "Ni -2.825 -5.198 43.429", "Ge -5.185 -5.123 43.569", "Ni -8.856 -2.027 37.838", "Ni -6.800 -6.703 44.353", "Ni -4.323 -0.954 43.847", "Ni -8.305 -2.469 44.708", "Ge -5.955 -2.508 44.589", "Ge -8.460 -4.808 44.122", "Ge -2.664 -2.856 44.002", "Ni -2.673 -1.680 46.014", "Ni -6.721 -0.187 45.122", "Ni -4.216 -3.959 45.518", "Ni -8.189 -5.462 46.391", "Ge -5.833 -5.528 46.284", "Ge -8.356 -7.806 45.857", "Ge -1.040 -0.131 45.241", "Ge -10.567 -5.878 45.681", "Ni -2.539 -4.716 47.693", "Ni -6.594 -3.209 46.814", "Ni -4.087 -6.998 47.188", "Ni -4.055 -0.473 48.112", "Ge -1.705 -0.538 47.995", "Ge -4.207 -2.811 47.541", "Ge -8.949 -3.137 46.938", "Ge -6.436 -0.871 47.390", "Ni -10.426 -7.733 49.405", "Ni -6.471 -6.235 48.499", "Ni -7.972 -1.977 48.897", "Ni -3.920 -3.532 49.791", "Ge -9.581 -3.556 49.635", "Ge -4.087 -5.843 49.187", "Ge -8.812 -6.159 48.634", "Ge -6.306 -3.893 49.077", "Ni -6.322 -2.747 51.091", "Ni -2.331 -1.273 50.253", "Ni -7.843 -4.988 50.593", "Ni -3.799 -6.486 51.418", "Ge -9.461 -6.552 51.405", "Ge -7.977 -0.803 50.918", "Ge -4.687 -1.191 50.345", "Ge -6.172 -6.932 50.759", "Ni -6.199 -5.740 52.740", "Ni -2.199 -4.257 51.807", "Ni -7.713 -8.016 52.250", "Ni -7.701 -1.494 53.126", "Ge -5.348 -1.563 53.013", "Ge -7.877 -3.815 52.664", "Ge -4.556 -4.171 52.069", "Ge -1.998 -1.958 52.549", "Ni -2.071 -0.742 54.432", "Ni -10.135 -7.265 53.550", "Ni -3.611 -3.020 53.936", "Ni -7.586 -4.522 54.818", "Ge -5.234 -4.591 54.704", "Ge -7.746 -6.860 54.256", "Ge -4.461 -7.197 53.663", "Ge -9.975 -4.928 54.112"]}, "notes_on_the_results": {"warnings": ["In r²SCAN the Fermi level of the clean and doped cells lies at or past a band edge of Ge. Carriers then limit the shift, which depends on the method's gap and the slab's thickness."]}, "run_times": ["r²SCAN relaxation in our DFT code, 19 runs (176 atoms): 613 to 1,203 s each on 16 vCPUs (AMD EPYC).", "search of the dopant's sites with the learned potential PET-MAD (176 atoms): 630 s on 16 vCPUs (AMD EPYC).", "r²SCAN single point in our DFT code, 18 runs (176 to 352 atoms): 300 to 696 s each on 32 vCPUs (AMD EPYC).", "HSE06 single point in our DFT code, 12 runs (176 atoms): 478 to 836 s each on 32 vCPUs (AMD EPYC).", "r²SCAN single point in our DFT code, 12 runs (176 atoms): 168 to 244 s each on 16 vCPUs (AMD EPYC, Intel Xeon).", "r²SCAN relaxation in our DFT code, 4 runs (352 atoms): 383 to 1,660 s each on 60 vCPUs (AMD EPYC, Intel Xeon).", "r²SCAN band edges of a bulk crystal in our DFT code, 2 runs (2 atoms): 6 to 7 s each on 16 vCPUs (AMD EPYC).", "HSE06 band edges of a bulk crystal in our DFT code (2 atoms): 9 s on 16 vCPUs (AMD EPYC)."]}